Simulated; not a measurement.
{"fragment": "CH3C(CH3)OH", "formula": "C3H7O", "face": "W(110)", "about": "Part of a network of reactions for the thermal atomic layer deposition of W on itself. The slab was cut from the crystal at rev-vdW-DF2's lattice (a = 3.172 Å), and is 6.7 Å thick, with its lowest 50% of atoms held. In rev-vdW-DF2's tests of this slab with Cl, CO and an adatom, a finer k-mesh than the energies' moved an energy of adsorption by up to 0.04 eV (2.1%), a wider cell (where the site was the same) by 0.010 eV (0.5%), and more held layers by 0.02 eV (0.8%), where the percentages are of those energies' mean size.", "method": "Plane-wave PAW DFT. rev-vdW-DF2 made the structures and vibrations, from starts that learned potentials proposed, and r²SCAN+rVV10, optB88-vdW and RPBE are single points on those structures. optB88-vdW is close kin to rev-vdW-DF2, so their agreement shows little, and RPBE has no dispersion, so it binds large fragments too weakly. A star marks what is adsorbed. Each fragment is alone in its cell on a clean face, where a film that grows is crowded and rough. Energies are electronic, with no zero-point energy unless they say so. The slab is W64, with its lowest 32 atoms held, in a cell of 1.14 nm² by 25 Å, with a dipole correction. Its k-mesh is 3×3 for structures and 3×3 for energies, which are extrapolated from a Gaussian smearing of 0.2 eV. Each energy had a search for lower electronic states. rev-vdW-DF2's also tested for a magnet, and the other methods have spin only where it found one. Free molecules and solids were relaxed in rev-vdW-DF2 too, in cells and meshes of their own, and each method has one cutoff for them and the slab. Atoms count as bonded within 1.22 times the sum of their covalent radii plus 0.1 Å, and hollows of different stacking aren't told apart. Wavenumbers are with the slab held still, so by the reduced mass the stretch of a bond to one of its atoms is too low, by up to about half where that atom is much the lighter.", "search": "The learned potential PET-MAD relaxed 112 starts, which were made by docking it at random sites. It then tried 64 changes to the lowest. Another learned potential relaxed 144 more starts. DFT relaxed 5 of the proposed structures.", "known_errors": ["Against 9 binding energies of H, O and small molecules on Ru, Rh and Ir, derived from measurements, the mean absolute error was 0.33 eV (29% of the mean size) in rev-vdW-DF2, 0.49 (43%) in r²SCAN+rVV10, 0.33 (29%) in optB88-vdW and 0.29 (25%) in RPBE. In rev-vdW-DF2, all of them were too strong. RPBE's error is mostly that of NH₃ and two alkanes, which it binds too weakly or not at all. In rev-vdW-DF2, 7 differences between them of over 0.2 eV (0.61 on average) were 25% off, and 100% had the right sign. So rev-vdW-DF2 missed our pass mark (0.2 eV and 25%, with differences under 50% off and 85% right in sign). Trends between faces are barely tested. No measured case had a halogen, a precursor or a large ligand, or was on Mo or a compound.", "A random 75 early fragments were searched again, about three times as hard and from another seed. In rev-vdW-DF2 that found a state over 0.1 eV lower (3% of a mean formation energy) in 6 of them, by at most 0.8 eV. The larger ones among them had had about 50 to 65 starts on PET-MAD, where later ones have 112."], "first_starts_that_became_something_else_on_PET-MAD": {"CH3C(CH2)OH* + H*": 1}, "formation_energy_eV": {"reaction": "3 CH4(g) + H2O(g) → CH3C(CH3)OH* + 3.5 H2(g)", "rev-vdW-DF2": 1.51, "r²SCAN+rVV10": 1.61, "optB88-vdW": 1.47, "RPBE": 3.05, "range": "1.58 eV, 83% of their mean size (0.14 eV without RPBE)", "signs": "agree"}, "in_rev-vdW-DF2": {"bonded": "C to 1 W; O to 1 W", "bonds_to_the_slab_Å": {"C5–W(s)": [2.27], "O10–W(s)": [2.18]}, "own_bonds_Å": {"C1–C5": 1.52, "C5–C6": 1.52, "C5–O10": 1.53}, "bader_charge_e": -0.46, "bader_charges_e": {"C1": 0.01, "C5": 0.04, "C6": -0.0, "O10": -1.06}, "work_function_eV": {"clean": 5.02, "with_it": 4.3}, "d_band_centre_of_the_bonded_atoms_when_clean_eV": 0.0, "largest_move_of_a_slab_atom_Å": 0.11, "wavenumbers_cm-1": "71 104 120 199 225 264 307 321 393 407 471 538 658 861 895 962 1016 1044 1110 1200 1317 1340 1370 1415 1426 1457 2658 2867 2901 2952 3009 3024 3567", "poses_and_their_eV_above_it_on_the_structures_mesh": [["C to 1 W; O to 1 W", 0.0], ["C to 1 W; O to 1 W", 0.04], ["C to 1 W; O to 2 W", 0.09]], "structure_Å": "C1 0.00 0.00 2.83; H2 -0.50 0.81 2.22; H3 1.06 0.27 2.95; H4 -0.52 0.07 3.81; C5 -0.13 -1.39 2.23; C6 0.45 -2.42 3.20; H7 1.54 -2.28 3.27; H8 0.01 -2.29 4.21; H9 0.27 -3.45 2.86; O10 -1.65 -1.63 2.21; H11 -1.84 -2.50 2.62; W(s) 0.64 -1.67 0.11; W(s) -2.13 -1.67 0.09"}, "run_times": ["a search for a fragment's poses with the learned potential PET-MAD (75 atoms): 358 s on 16 vCPUs (AMD EPYC).", "relaxations with a learned potential, and not DFT (75 atoms): 17 s on one shared H100.", "rev-vdW-DF2 relaxation of a slab, 6 runs (64 to 75 atoms): 78 to 949 s each on 16 vCPUs (AMD EPYC, Intel Xeon).", "rev-vdW-DF2 single point on a slab, with a search for lower electronic states, 4 runs (64 to 75 atoms): 122 to 538 s each on 16 vCPUs (AMD EPYC, Intel Xeon).", "r²SCAN+rVV10 single point on a slab, with a search for lower electronic states, 2 runs (64 to 75 atoms): 151 to 164 s each on 16 vCPUs (AMD EPYC).", "optB88-vdW single point on a slab, with a search for lower electronic states, 2 runs (64 to 75 atoms): 45 to 157 s each on 16 vCPUs (AMD EPYC, Intel Xeon).", "RPBE single point on a slab, with a search for lower electronic states, 2 runs (64 to 75 atoms): 29 to 66 s each on 16 vCPUs (AMD EPYC).", "rev-vdW-DF2 force constants of an adsorbate by finite differences in the DFT code, 2 runs (75 atoms): 1,048 to 2,094 s each on 16 vCPUs (AMD EPYC, Intel Xeon)."]}